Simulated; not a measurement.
{"material": "TaPd₂ on ZnTe(001)", "family": "metallic compounds on III–V and II–VI semiconductors", "design": {"semiconductor": "ZnTe", "face": "(001)", "contact": "TaPd2"}, "name": "TaPd₂ on ZnTe(001)", "semiconductor": "ZnTe", "semiconductor_face": "(001)", "contact": "TaPd2", "contact_structure": "relaxed from COD 1523675", "contact_space_group": "Immm", "spin": "none, so any magnetic order is left out", "terminating_element": null, "segregated_element": null, "method": "Periodic cells of alternating semiconductor and contact, each with two interfaces and its own orientation of the contact, which takes the strain. The learned potential PET-MAD chose each cell's endings and arrangement. Our DFT code then relaxed all but the semiconductor's middle in r²SCAN (PAW, 480 eV). A barrier joins r²SCAN's Fermi level to the bulk's HSE06 band edges through the electrostatic potential in that middle, with spin–orbit coupling in the valence edge. It and the interface energy are means of the cell's two interfaces. The interface energy is against the bulk semiconductor and the strained contact, whose strain energy is the learned potential's, at the chemical potentials given, which are in the middle of any range that is left free, and against the pure element for any added atoms. That with no reservoir has each cell at the potentials that favour it least, of those that the two crystals allow. A relaxation has settled once its forces are under 0.12 eV/Å and the next step promises under 0.03 eV, or once they are under 0.35 eV/Å and two steps have gained under 0.03 eV.", "check_against_measurements": {"summary": "This method failed its comparison with measurements on such contacts. Against 47 published barriers of cleanly laid contacts on III–V crystals, nearly all pure metals and two on an antimony-covered face, it was 0.30 eV off (root mean square), and 0.19 eV too low on average. The difference between two contacts on one crystal was 0.22 eV off, which is worse than the 0.17 eV of predicting none, though the difference between two semiconductors under one metal did beat that. These compounds, the ordered alloys and interface energies are unchecked. So these values are this method's, and aren't known to be a real contact's.", "properties": {}}, "notes": ["every interface is clean and at 0 K; the search lets the outer 3 to 4 Å of each crystal mix, which for a reactive metal can take up most or all of the contact, as that may be only 11 Å thick", "the search is short and can miss the lowest arrangement, and the barriers have no image lowering or band bending", "the k-mesh is shifted to leave out the zone's centre, so states at a band's very edge aren't sampled; a negative barrier means that the Fermi level lies in the band, and its size is rough", "VASP supplied the band edges' small steps from the k-mesh to the true extrema, and the spin–orbit shift", "the comparison with measurements above has no II–VI crystal; in a separate one, electron barriers on ZnS, ZnTe and CdTe were nearly 0.4 eV too low"], "caution": "Some of these results are doubtful; see the notes after them.", "electron_barrier_eV": 1.32, "hole_barrier_eV": 0.64, "hse06_band_gap_eV": 1.96, "interface_energy_J_per_m2": 0.95, "interface_energy_with_no_reservoir_J_per_m2": 1.46, "values_are": "means over the cells", "cells_without_a_result": 0, "barrier_standard_error_eV": 0.09, "barrier_standard_error_is": "from the difference between a cell's two interfaces", "chemical_potentials_against_the_elements_eV": {"Zn": -0.57, "Te": -0.57, "Ta": -0.7, "Pd": -0.35}, "cells": [{"contact_face": "(011)", "contact_strains_percent": [6.1, -1.1], "area_angstrom2": 56.1, "formula": "Pd32Ta12Te25Zn28", "electron_barrier_eV": 1.32, "hole_barrier_eV": 0.63, "interface_energy_J_per_m2": 0.76, "k_mesh": [6, 4, 1], "largest_force_eV_per_angstrom": 0.059, "relaxation_settled": true, "thickest_mixed_layer_angstrom": 0.0, "contact_atoms": 44, "contact_atoms_over_3.6_angstrom_from_the_semiconductors": 20, "structure_from_the_learned_potential": {"lattice_angstrom": [[4.324, 4.324, 0.0], [-8.647, 4.324, 0.0], [-1.069, -1.344, 38.2]], "species": ["Ta", "Ta", "Ta", "Ta", "Pd", "Pd", "Pd", "Pd", "Pd", "Pd", "Pd", "Pd", "Zn", "Zn", "Zn", "Zn", "Te", "Te", "Te", "Zn", "Zn", "Zn", "Te", "Te", "Te", "Zn", "Zn", "Zn", "Te", "Te", "Te", "Zn", "Zn", "Zn", "Te", "Te", "Te", "Zn", "Zn", "Zn", "Te", "Te", "Te", "Zn", "Zn", "Zn", "Te", "Te", "Te", "Zn", "Zn", "Zn", "Te", "Te", "Te", "Zn", "Zn", "Zn", "Te", "Te", "Te", "Zn", "Te", "Zn", "Zn", "Pd", "Pd", "Pd", "Pd", "Pd", "Pd", "Pd", "Pd", "Ta", "Ta", "Ta", "Ta", "Pd", "Pd", "Pd", "Pd", "Pd", "Pd", "Pd", "Pd", "Ta", "Ta", "Ta", "Ta", "Pd", "Pd", "Pd", "Pd", "Pd", "Pd", "Pd", "Pd"], "cartesian_positions_angstrom": [[-4.383, 4.494, -14.909], [2.093, 4.486, -14.9], [-2.227, 6.654, -14.89], [-0.055, 2.335, -14.883], [-2.569, 2.679, -13.922], [-6.886, 4.853, -13.899], [-4.737, 6.996, -13.881], [-0.408, 4.859, -13.86], [-0.742, 0.841, -12.702], [-5.058, 3.056, -12.709], [1.405, 3.05, -12.652], [-2.935, 5.172, -12.649], [-3.23, 7.601, -11.958], [-1.063, 3.246, -11.949], [1.101, 5.622, -11.929], [-5.414, 5.597, -11.907], [2.158, 4.132, -10.039], [-2.18, 4.554, -9.985], [-6.448, 4.355, -9.814], [0.002, 4.347, -8.479], [4.262, 4.388, -8.396], [-4.23, 4.224, -8.364], [-4.324, 6.484, -6.908], [-0.02, 2.204, -6.883], [0.02, 6.438, -6.846], [-2.162, 2.162, -5.35], [-2.162, 6.486, -5.35], [2.162, 2.162, -5.35], [-2.162, 4.324, -3.822], [-6.486, 4.324, -3.822], [2.162, 4.324, -3.822], [0.0, 0.0, -2.293], [0.0, 4.324, -2.293], [-4.324, 4.324, -2.293], [0.0, 2.162, -0.764], [0.0, 6.486, -0.764], [-4.324, 6.486, -0.764], [-2.162, 6.486, 0.764], [2.162, 2.162, 0.764], [-2.162, 2.162, 0.764], [-6.486, 4.324, 2.293], [2.162, 4.324, 2.293], [-2.162, 4.324, 2.293], [0.0, 4.324, 3.822], [-4.324, 4.324, 3.822], [0.0, 0.0, 3.822], [0.0, 6.486, 5.35], [-4.324, 6.486, 5.35], [0.0, 2.162, 5.35], [2.154, 2.162, 6.88], [-2.155, 2.184, 6.877], [-2.16, 6.461, 6.869], [-6.482, 4.292, 8.381], [2.114, 4.346, 8.39], [-2.19, 4.329, 8.449], [-4.368, 8.587, 9.856], [-4.368, 4.313, 9.965], [-0.036, 4.349, 9.979], [0.39, 2.093, 11.235], [-4.282, 6.486, 11.518], [-4.408, 2.231, 11.668], [-2.313, 6.636, 13.383], [1.997, 4.403, 13.41], [-4.64, 4.431, 13.581], [-0.373, 2.353, 13.621], [-4.864, 6.924, 14.27], [-2.808, 2.605, 14.312], [-0.559, 4.803, 14.352], [-7.089, 4.783, 14.382], [-3.069, 5.154, 15.465], [1.237, 2.98, 15.524], [-0.952, 0.804, 15.546], [-5.313, 2.969, 15.55], [-1.296, 3.32, 16.527], [-5.607, 5.492, 16.548], [-3.473, 7.639, 16.565], [0.845, 5.499, 16.606], [-3.752, 3.651, 17.694], [0.572, 1.473, 17.704], [-1.619, 5.782, 17.728], [2.715, 3.633, 17.748], [-1.972, 1.851, 18.796], [-6.291, 4.002, 18.794], [0.177, 4.0, 18.8], [-4.146, 6.163, 18.806], [2.021, 2.159, 19.928], [-2.307, 4.323, 19.919], [4.188, 4.323, 19.924], [-0.139, 6.489, 19.922], [-4.774, 4.642, 21.064], [-0.451, 2.477, 21.061], [-2.621, 6.809, 21.059], [1.707, 4.648, 21.062], [-2.977, 2.862, 22.131], [-7.305, 5.018, 22.121], [-0.84, 5.006, 22.109], [-5.162, 7.171, 22.128]]}, "structure_relaxed_in_r2scan": {"lattice_angstrom": [[4.324, 4.324, 0.0], [-8.647, 4.324, 0.0], [-1.054, -1.357, 38.214]], "species": ["Ta", "Ta", "Ta", "Ta", "Pd", "Pd", "Pd", "Pd", "Pd", "Pd", "Pd", "Pd", "Zn", "Zn", "Zn", "Zn", "Te", "Te", "Te", "Zn", "Zn", "Zn", "Te", "Te", "Te", "Zn", "Zn", "Zn", "Te", "Te", "Te", "Zn", "Zn", "Zn", "Te", "Te", "Te", "Zn", "Zn", "Zn", "Te", "Te", "Te", "Zn", "Zn", "Zn", "Te", "Te", "Te", "Zn", "Zn", "Zn", "Te", "Te", "Te", "Zn", "Zn", "Zn", "Te", "Te", "Te", "Zn", "Te", "Zn", "Zn", "Pd", "Pd", "Pd", "Pd", "Pd", "Pd", "Pd", "Pd", "Ta", "Ta", "Ta", "Ta", "Pd", "Pd", "Pd", "Pd", "Pd", "Pd", "Pd", "Pd", "Ta", "Ta", "Ta", "Ta", "Pd", "Pd", "Pd", "Pd", "Pd", "Pd", "Pd", "Pd"], "cartesian_positions_angstrom": [[-4.39, 4.51, -14.884], [2.095, 4.489, -14.893], [-2.23, 6.669, -14.883], [-0.07, 2.352, -14.852], [-2.568, 2.656, -13.944], [-6.883, 4.844, -13.928], [-4.718, 6.987, -13.896], [-0.374, 4.86, -13.898], [-0.756, 0.831, -12.699], [-5.052, 3.048, -12.715], [1.426, 3.064, -12.656], [-2.918, 5.16, -12.678], [-3.2, 7.598, -11.959], [-1.064, 3.27, -11.974], [1.107, 5.617, -11.927], [-5.413, 5.57, -11.919], [2.149, 4.152, -10.014], [-2.176, 4.553, -9.972], [-6.454, 4.366, -9.807], [-0.003, 4.347, -8.476], [4.26, 4.385, -8.381], [-4.236, 4.224, -8.362], [-4.322, 6.48, -6.904], [-0.022, 2.204, -6.879], [0.018, 6.439, -6.846], [-2.162, 2.162, -5.35], [-2.162, 6.486, -5.35], [2.162, 2.162, -5.35], [-2.162, 4.324, -3.822], [-6.486, 4.324, -3.822], [2.162, 4.324, -3.822], [0.0, 0.0, -2.293], [0.0, 4.324, -2.293], [-4.324, 4.324, -2.293], [0.0, 2.162, -0.764], [0.0, 6.486, -0.764], [-4.324, 6.486, -0.764], [-2.162, 6.486, 0.764], [2.162, 2.162, 0.764], [-2.162, 2.162, 0.764], [-6.486, 4.324, 2.293], [2.162, 4.324, 2.293], [-2.162, 4.324, 2.293], [0.0, 4.324, 3.822], [-4.324, 4.324, 3.822], [0.0, 0.0, 3.822], [0.0, 6.486, 5.35], [-4.324, 6.486, 5.35], [0.0, 2.162, 5.35], [2.154, 2.159, 6.887], [-2.153, 2.187, 6.881], [-2.159, 6.463, 6.873], [-6.498, 4.291, 8.386], [2.102, 4.35, 8.393], [-2.187, 4.33, 8.455], [-4.396, 8.583, 9.873], [-4.377, 4.315, 9.962], [-0.04, 4.35, 10.0], [0.411, 2.085, 11.232], [-4.235, 6.478, 11.498], [-4.395, 2.26, 11.689], [-2.32, 6.666, 13.4], [1.986, 4.401, 13.383], [-4.647, 4.462, 13.595], [-0.361, 2.346, 13.613], [-4.85, 6.935, 14.278], [-2.821, 2.622, 14.286], [-0.576, 4.82, 14.32], [-7.105, 4.798, 14.374], [-3.072, 5.162, 15.496], [1.233, 3.003, 15.532], [-0.981, 0.817, 15.545], [-5.321, 2.986, 15.576], [-1.284, 3.321, 16.475], [-5.605, 5.494, 16.514], [-3.467, 7.641, 16.531], [0.832, 5.518, 16.589], [-3.749, 3.653, 17.702], [0.564, 1.463, 17.702], [-1.619, 5.77, 17.738], [2.716, 3.642, 17.764], [-1.971, 1.855, 18.796], [-6.3, 4.004, 18.796], [0.181, 3.997, 18.798], [-4.14, 6.165, 18.799], [2.027, 2.155, 19.926], [-2.298, 4.323, 19.93], [4.196, 4.325, 19.937], [-0.134, 6.488, 19.926], [-4.761, 4.633, 21.05], [-0.438, 2.478, 21.061], [-2.625, 6.805, 21.059], [1.71, 4.635, 21.043], [-2.968, 2.856, 22.129], [-7.283, 5.019, 22.116], [-0.83, 5.014, 22.095], [-5.165, 7.16, 22.118]]}}, {"contact_face": "(001)", "contact_strains_percent": [0.9, 0.7], "area_angstrom2": 112.2, "formula": "Pd82Ta30Te48Zn49", "electron_barrier_eV": 1.28, "hole_barrier_eV": 0.68, "interface_energy_J_per_m2": 0.89, "rough_electron_barriers_at_the_semiconductors_upper_and_lower_faces_from_the_field_in_its_middle_eV": [1.43, 1.13], "k_mesh": [4, 2, 1], "largest_force_eV_per_angstrom": 0.074, "relaxation_settled": true, "thickest_mixed_layer_angstrom": 0.6, "contact_atoms": 112, "contact_atoms_over_3.6_angstrom_from_the_semiconductors": 72, "structure_from_the_learned_potential": {"lattice_angstrom": [[4.324, 8.647, 0.0], [-8.647, 8.647, 0.0], [0.061, -4.716, 39.538]], "species": ["Ta", "Ta", "Ta", "Ta", "Ta", "Ta", "Ta", "Ta", "Ta", "Ta", "Pd", "Pd", "Pd", "Pd", "Pd", "Pd", "Pd", "Pd", "Pd", "Pd", "Pd", "Pd", "Pd", "Pd", "Pd", "Pd", "Pd", "Pd", "Pd", "Pd", "Zn", "Zn", "Zn", "Zn", "Zn", "Zn", "Zn", "Pd", "Te", "Te", "Te", "Te", "Te", "Te", "Zn", "Zn", "Zn", "Zn", "Zn", "Zn", "Te", "Te", "Te", "Te", "Te", "Te", "Zn", "Zn", "Zn", "Zn", "Zn", "Zn", "Te", "Te", "Te", "Te", "Te", "Te", "Zn", "Zn", "Zn", "Zn", "Zn", "Zn", "Te", "Te", "Te", "Te", "Te", "Te", "Zn", "Zn", "Zn", "Zn", "Zn", "Zn", "Te", "Te", "Te", "Te", "Te", "Te", "Zn", "Zn", "Zn", "Zn", "Zn", "Zn", "Te", "Te", "Te", "Te", "Te", "Te", "Zn", "Zn", "Zn", "Zn", "Zn", "Zn", "Te", "Te", "Te", "Te", "Te", "Te", "Zn", "Zn", "Zn", "Zn", "Pd", "Te", "Te", "Te", "Te", "Te", "Zn", "Te", "Zn", "Pd", "Pd", "Pd", "Pd", "Pd", "Pd", "Pd", "Pd", "Pd", "Pd", "Pd", "Pd", "Pd", "Pd", "Pd", "Pd", "Pd", "Pd", "Pd", "Pd", "Ta", "Ta", "Ta", "Ta", "Ta", "Ta", "Ta", "Ta", "Ta", "Ta", "Pd", "Pd", "Pd", "Pd", "Pd", "Pd", "Pd", "Pd", "Pd", "Pd", "Pd", "Pd", "Pd", "Pd", "Pd", "Pd", "Pd", "Pd", "Pd", "Pd", "Ta", "Ta", "Ta", "Ta", "Ta", "Ta", "Ta", "Ta", "Ta", "Ta", "Pd", "Pd", "Pd", "Pd", "Pd", "Pd", "Pd", "Pd", "Pd", "Pd", "Pd", "Pd", "Pd", "Pd", "Pd", "Pd", "Pd", "Pd", "Pd", "Pd"], "cartesian_positions_angstrom": [[-2.557, 10.072, -15.51], [0.923, 11.819, -15.525], [-1.224, 7.49, -15.514], [2.206, 9.169, -15.516], [0.05, 4.848, -15.5], [-4.695, 5.767, -15.502], [-5.131, 15.254, -15.491], [-5.979, 8.348, -15.49], [-3.854, 12.687, -15.49], [-7.3, 10.911, -15.475], [-1.459, 12.208, -14.222], [-0.165, 9.683, -14.219], [-1.071, 2.685, -14.197], [-2.739, 14.832, -14.191], [1.12, 6.984, -14.196], [-2.316, 5.344, -14.202], [-4.896, 10.524, -14.184], [-6.23, 13.078, -14.149], [-8.387, 8.784, -14.144], [-3.585, 7.914, -14.142], [-5.113, 15.21, -12.788], [-4.732, 5.769, -12.777], [2.142, 9.117, -12.738], [-5.974, 8.389, -12.743], [-3.812, 12.694, -12.725], [-0.015, 4.803, -12.729], [-1.114, 7.547, -12.698], [-7.321, 10.978, -12.698], [0.954, 11.883, -12.672], [-2.578, 10.036, -12.604], [-1.414, 12.131, -11.742], [-2.396, 5.701, -11.688], [-1.021, 2.468, -11.636], [-4.981, 10.638, -11.642], [-0.104, 9.775, -11.655], [-2.788, 15.065, -11.611], [1.237, 6.68, -11.602], [-8.508, 8.762, -11.253], [2.061, 4.291, -10.267], [-2.152, 8.486, -10.184], [-6.162, 8.798, -9.987], [2.053, 8.577, -9.934], [-2.202, 4.04, -9.764], [-2.27, 13.318, -9.664], [-8.527, 8.685, -8.535], [0.121, 4.292, -8.442], [-4.614, 13.008, -8.439], [-0.192, 8.616, -8.387], [-4.111, 8.642, -8.33], [-0.048, 12.961, -8.269], [0.016, 2.139, -6.908], [-0.0, 6.449, -6.898], [-0.032, 10.761, -6.862], [-4.291, 6.502, -6.838], [-4.321, 10.846, -6.902], [-4.342, 15.185, -6.928], [-6.486, 6.486, -5.35], [-6.486, 10.809, -5.35], [2.162, 6.486, -5.35], [-2.162, 2.162, -5.35], [-2.162, 6.486, -5.35], [-2.162, 10.809, -5.35], [-6.486, 8.647, -3.822], [-6.486, 12.971, -3.822], [2.162, 8.647, -3.822], [-2.162, 4.324, -3.822], [-2.162, 8.647, -3.822], [-2.162, 12.971, -3.822], [-4.324, 4.324, -2.293], [-4.324, 8.647, -2.293], [-4.324, 12.971, -2.293], [4.324, 8.647, -2.293], [0.0, 4.324, -2.293], [0.0, 8.647, -2.293], [-4.324, 6.486, -0.764], [-4.324, 10.809, -0.764], [-4.324, 15.133, -0.764], [0.0, 2.162, -0.764], [0.0, 6.486, -0.764], [0.0, 10.809, -0.764], [-2.162, 2.162, 0.764], [-2.162, 6.486, 0.764], [-2.162, 10.809, 0.764], [-6.486, 6.486, 0.764], [-6.486, 10.809, 0.764], [2.162, 6.486, 0.764], [-2.162, 4.324, 2.293], [-2.162, 8.647, 2.293], [-2.162, 12.971, 2.293], [-6.486, 8.647, 2.293], [-6.486, 12.971, 2.293], [2.162, 8.647, 2.293], [4.324, 8.647, 3.822], [0.0, 4.324, 3.822], [0.0, 8.647, 3.822], [0.0, 12.971, 3.822], [-4.324, 8.647, 3.822], [-4.324, 12.971, 3.822], [0.0, 2.162, 5.35], [0.0, 6.486, 5.35], [0.0, 10.809, 5.35], [-4.324, 6.486, 5.35], [-4.324, 10.809, 5.35], [-4.324, 15.133, 5.35], [-6.502, 6.453, 6.972], [-6.473, 10.786, 6.95], [2.163, 6.393, 6.86], [2.153, 10.774, 6.773], [-2.152, 6.626, 6.823], [-2.163, 10.803, 6.895], [-2.073, 4.324, 8.19], [-2.294, 8.677, 8.412], [-6.236, 12.968, 8.429], [2.061, 8.669, 8.367], [-2.382, 12.913, 8.502], [-6.432, 8.617, 8.626], [-0.017, 12.952, 9.387], [0.161, 4.44, 9.596], [-0.048, 0.237, 9.861], [-0.189, 8.569, 9.953], [2.044, 9.083, 11.178], [-0.717, 6.263, 11.222], [-5.262, 15.267, 11.527], [-4.859, 5.982, 11.531], [0.898, 11.433, 11.519], [1.077, 2.517, 11.543], [-6.105, 8.454, 11.54], [-2.762, 10.074, 11.581], [-3.929, 12.689, 11.716], [-8.463, 8.847, 12.61], [-2.895, 14.868, 12.725], [-5.142, 10.582, 12.7], [-1.593, 12.258, 12.763], [-0.366, 9.529, 12.769], [-1.182, 2.778, 12.874], [-2.534, 5.325, 12.863], [-3.793, 7.99, 12.859], [-6.322, 13.161, 12.864], [1.048, 7.073, 12.904], [2.078, 9.229, 14.238], [-0.114, 4.924, 14.276], [-1.403, 7.489, 14.278], [-5.2, 15.337, 14.27], [-6.186, 8.401, 14.286], [0.746, 11.793, 14.276], [-2.725, 10.118, 14.284], [-4.89, 5.773, 14.285], [-7.454, 10.983, 14.284], [-3.946, 12.705, 14.312], [1.0, 7.075, 15.612], [-0.323, 9.634, 15.604], [-6.356, 13.157, 15.624], [-2.495, 5.324, 15.625], [-5.083, 10.549, 15.627], [-3.776, 7.935, 15.632], [-1.185, 2.764, 15.627], [-8.535, 8.839, 15.622], [-1.605, 12.246, 15.64], [-2.896, 14.872, 15.65], [0.761, 11.818, 17.014], [-1.398, 7.495, 17.02], [-4.856, 5.778, 17.02], [-2.694, 10.099, 17.016], [-6.15, 8.384, 17.026], [-3.983, 12.707, 17.036], [-7.443, 10.988, 17.017], [-5.274, 15.309, 17.011], [-0.097, 4.923, 17.02], [2.061, 9.247, 17.01], [-1.609, 12.264, 18.43], [-3.774, 7.943, 18.428], [-2.905, 14.868, 18.434], [-5.066, 10.543, 18.428], [-8.528, 8.819, 18.419], [-6.362, 13.143, 18.425], [-1.178, 2.759, 18.422], [0.988, 7.084, 18.423], [-2.481, 5.342, 18.426], [-0.318, 9.666, 18.419], [-3.988, 12.7, 19.827], [-6.155, 8.379, 19.82], [-5.288, 15.296, 19.815], [-7.45, 10.973, 19.813], [2.063, 9.245, 19.807], [-0.099, 4.922, 19.811], [0.764, 11.833, 19.813], [-1.4, 7.511, 19.815], [-4.857, 5.783, 19.821], [-2.693, 10.105, 19.822], [-1.606, 12.273, 21.212], [-3.779, 7.951, 21.211], [-2.91, 14.862, 21.215], [-5.071, 10.539, 21.212], [-8.532, 8.806, 21.203], [-6.367, 13.13, 21.205], [-1.177, 2.764, 21.202], [0.986, 7.089, 21.203], [-2.481, 5.355, 21.207], [-0.311, 9.681, 21.205], [-3.985, 12.699, 22.622], [-6.16, 8.374, 22.618], [-5.288, 15.284, 22.609], [-7.451, 10.959, 22.603], [2.072, 9.254, 22.602], [-0.099, 4.932, 22.599], [0.777, 11.843, 22.616], [-1.401, 7.523, 22.6], [-4.857, 5.793, 22.616], [-2.689, 10.116, 22.61]]}, "structure_relaxed_in_r2scan": {"lattice_angstrom": [[4.324, 8.647, 0.0], [-8.647, 8.647, 0.0], [0.064, -4.719, 39.537]], "species": ["Ta", "Ta", "Ta", "Ta", "Ta", "Ta", "Ta", "Ta", "Ta", "Ta", "Pd", "Pd", "Pd", "Pd", "Pd", "Pd", "Pd", "Pd", "Pd", "Pd", "Pd", "Pd", "Pd", "Pd", "Pd", "Pd", "Pd", "Pd", "Pd", "Pd", "Zn", "Zn", "Zn", "Zn", "Zn", "Zn", "Zn", "Pd", "Te", "Te", "Te", "Te", "Te", "Te", "Zn", "Zn", "Zn", "Zn", "Zn", "Zn", "Te", "Te", "Te", "Te", "Te", "Te", "Zn", "Zn", "Zn", "Zn", "Zn", "Zn", "Te", "Te", "Te", "Te", "Te", "Te", "Zn", "Zn", "Zn", "Zn", "Zn", "Zn", "Te", "Te", "Te", "Te", "Te", "Te", "Zn", "Zn", "Zn", "Zn", "Zn", "Zn", "Te", "Te", "Te", "Te", "Te", "Te", "Zn", "Zn", "Zn", "Zn", "Zn", "Zn", "Te", "Te", "Te", "Te", "Te", "Te", "Zn", "Zn", "Zn", "Zn", "Zn", "Zn", "Te", "Te", "Te", "Te", "Te", "Te", "Zn", "Zn", "Zn", "Zn", "Pd", "Te", "Te", "Te", "Te", "Te", "Zn", "Te", "Zn", "Pd", "Pd", "Pd", "Pd", "Pd", "Pd", "Pd", "Pd", "Pd", "Pd", "Pd", "Pd", "Pd", "Pd", "Pd", "Pd", "Pd", "Pd", "Pd", "Pd", "Ta", "Ta", "Ta", "Ta", "Ta", "Ta", "Ta", "Ta", "Ta", "Ta", "Pd", "Pd", "Pd", "Pd", "Pd", "Pd", "Pd", "Pd", "Pd", "Pd", "Pd", "Pd", "Pd", "Pd", "Pd", "Pd", "Pd", "Pd", "Pd", "Pd", "Ta", "Ta", "Ta", "Ta", "Ta", "Ta", "Ta", "Ta", "Ta", "Ta", "Pd", "Pd", "Pd", "Pd", "Pd", "Pd", "Pd", "Pd", "Pd", "Pd", "Pd", "Pd", "Pd", "Pd", "Pd", "Pd", "Pd", "Pd", "Pd", "Pd"], "cartesian_positions_angstrom": [[-2.555, 10.079, -15.519], [0.909, 11.824, -15.524], [-1.209, 7.49, -15.523], [2.201, 9.168, -15.526], [0.034, 4.839, -15.5], [-4.697, 5.776, -15.505], [-5.121, 15.254, -15.503], [-5.975, 8.35, -15.501], [-3.852, 12.696, -15.502], [-7.303, 10.906, -15.479], [-1.476, 12.22, -14.226], [-0.173, 9.682, -14.224], [-1.082, 2.667, -14.205], [-2.747, 14.849, -14.196], [1.125, 6.957, -14.19], [-2.313, 5.354, -14.205], [-4.885, 10.547, -14.178], [-6.233, 13.08, -14.163], [-8.39, 8.783, -14.157], [-3.57, 7.917, -14.161], [-5.103, 15.222, -12.784], [-4.726, 5.777, -12.787], [2.146, 9.103, -12.759], [-5.97, 8.384, -12.78], [-3.832, 12.704, -12.729], [-0.014, 4.788, -12.738], [-1.134, 7.53, -12.704], [-7.318, 10.959, -12.715], [0.936, 11.895, -12.704], [-2.567, 10.036, -12.616], [-1.44, 12.139, -11.745], [-2.378, 5.653, -11.693], [-1.048, 2.479, -11.671], [-4.971, 10.614, -11.642], [-0.094, 9.759, -11.69], [-2.754, 15.045, -11.639], [1.253, 6.667, -11.615], [-8.533, 8.784, -11.205], [2.085, 4.299, -10.266], [-2.156, 8.51, -10.177], [-6.186, 8.787, -9.994], [2.025, 8.563, -9.925], [-2.178, 4.027, -9.734], [-2.25, 13.317, -9.646], [-8.537, 8.689, -8.542], [0.149, 4.292, -8.444], [-4.61, 13.021, -8.44], [-0.209, 8.612, -8.386], [-4.116, 8.656, -8.334], [-0.036, 12.965, -8.258], [0.019, 2.135, -6.903], [0.002, 6.448, -6.888], [-0.032, 10.76, -6.852], [-4.29, 6.513, -6.833], [-4.327, 10.855, -6.896], [-4.344, 15.194, -6.92], [-6.486, 6.486, -5.35], [-6.486, 10.809, -5.35], [2.162, 6.486, -5.35], [-2.162, 2.162, -5.35], [-2.162, 6.486, -5.35], [-2.162, 10.809, -5.35], [-6.486, 8.647, -3.822], [-6.486, 12.971, -3.822], [2.162, 8.647, -3.822], [-2.162, 4.324, -3.822], [-2.162, 8.647, -3.822], [-2.162, 12.971, -3.822], [-4.324, 4.324, -2.293], [-4.324, 8.647, -2.293], [-4.324, 12.971, -2.293], [4.324, 8.647, -2.293], [0.0, 4.324, -2.293], [0.0, 8.647, -2.293], [-4.324, 6.486, -0.764], [-4.324, 10.809, -0.764], [-4.324, 15.133, -0.764], [0.0, 2.162, -0.764], [0.0, 6.486, -0.764], [0.0, 10.809, -0.764], [-2.162, 2.162, 0.764], [-2.162, 6.486, 0.764], [-2.162, 10.809, 0.764], [-6.486, 6.486, 0.764], [-6.486, 10.809, 0.764], [2.162, 6.486, 0.764], [-2.162, 4.324, 2.293], [-2.162, 8.647, 2.293], [-2.162, 12.971, 2.293], [-6.486, 8.647, 2.293], [-6.486, 12.971, 2.293], [2.162, 8.647, 2.293], [4.324, 8.647, 3.822], [0.0, 4.324, 3.822], [0.0, 8.647, 3.822], [0.0, 12.971, 3.822], [-4.324, 8.647, 3.822], [-4.324, 12.971, 3.822], [0.0, 2.162, 5.35], [0.0, 6.486, 5.35], [0.0, 10.809, 5.35], [-4.324, 6.486, 5.35], [-4.324, 10.809, 5.35], [-4.324, 15.133, 5.35], [-6.499, 6.454, 6.976], [-6.482, 10.795, 6.951], [2.162, 6.369, 6.865], [2.153, 10.782, 6.788], [-2.149, 6.632, 6.822], [-2.158, 10.806, 6.897], [-2.063, 4.338, 8.204], [-2.309, 8.675, 8.402], [-6.235, 12.954, 8.436], [2.047, 8.665, 8.352], [-2.366, 12.92, 8.482], [-6.437, 8.619, 8.625], [-0.007, 12.942, 9.404], [0.17, 4.472, 9.627], [-0.067, 0.224, 9.823], [-0.206, 8.553, 9.949], [2.03, 9.123, 11.141], [-0.74, 6.265, 11.258], [-5.263, 15.236, 11.533], [-4.878, 6.005, 11.528], [0.882, 11.456, 11.571], [1.117, 2.451, 11.548], [-6.11, 8.445, 11.6], [-2.777, 10.103, 11.57], [-3.93, 12.676, 11.763], [-8.505, 8.828, 12.622], [-2.898, 14.867, 12.749], [-5.134, 10.575, 12.762], [-1.574, 12.284, 12.777], [-0.367, 9.516, 12.786], [-1.17, 2.784, 12.839], [-2.56, 5.301, 12.872], [-3.772, 7.986, 12.882], [-6.327, 13.149, 12.882], [1.067, 7.104, 12.9], [2.082, 9.248, 14.235], [-0.123, 4.937, 14.257], [-1.368, 7.455, 14.274], [-5.19, 15.351, 14.254], [-6.199, 8.405, 14.274], [0.757, 11.756, 14.275], [-2.724, 10.124, 14.265], [-4.914, 5.804, 14.274], [-7.457, 10.982, 14.263], [-3.938, 12.721, 14.323], [0.994, 7.076, 15.624], [-0.318, 9.619, 15.631], [-6.351, 13.16, 15.632], [-2.504, 5.326, 15.637], [-5.077, 10.554, 15.655], [-3.773, 7.941, 15.632], [-1.186, 2.776, 15.648], [-8.533, 8.847, 15.634], [-1.601, 12.246, 15.65], [-2.894, 14.879, 15.67], [0.754, 11.807, 17.01], [-1.407, 7.479, 17.026], [-4.861, 5.781, 17.015], [-2.687, 10.103, 17.007], [-6.153, 8.387, 17.031], [-3.981, 12.706, 17.042], [-7.447, 10.992, 17.008], [-5.271, 15.31, 17.006], [-0.095, 4.932, 17.015], [2.067, 9.249, 17.007], [-1.606, 12.264, 18.432], [-3.776, 7.945, 18.431], [-2.904, 14.871, 18.44], [-5.068, 10.544, 18.43], [-8.526, 8.822, 18.422], [-6.361, 13.144, 18.423], [-1.18, 2.76, 18.425], [0.994, 7.087, 18.427], [-2.491, 5.332, 18.429], [-0.318, 9.66, 18.427], [-3.986, 12.701, 19.834], [-6.152, 8.383, 19.838], [-5.283, 15.293, 19.822], [-7.447, 10.972, 19.821], [2.071, 9.245, 19.813], [-0.096, 4.927, 19.805], [0.764, 11.831, 19.824], [-1.398, 7.51, 19.818], [-4.854, 5.791, 19.832], [-2.692, 10.107, 19.827], [-1.6, 12.275, 21.201], [-3.777, 7.953, 21.208], [-2.911, 14.858, 21.212], [-5.067, 10.54, 21.207], [-8.536, 8.799, 21.2], [-6.374, 13.126, 21.195], [-1.17, 2.763, 21.193], [0.988, 7.091, 21.2], [-2.482, 5.356, 21.199], [-0.31, 9.678, 21.201], [-3.99, 12.699, 22.623], [-6.164, 8.371, 22.623], [-5.294, 15.275, 22.61], [-7.447, 10.949, 22.609], [2.072, 9.259, 22.605], [-0.101, 4.928, 22.595], [0.782, 11.845, 22.612], [-1.398, 7.518, 22.601], [-4.856, 5.793, 22.623], [-2.687, 10.123, 22.61]]}}, {"contact_face": "(010)", "contact_strains_percent": [2.4, 0.1], "area_angstrom2": 74.8, "formula": "Pd43Ta17Te32Zn31", "electron_barrier_eV": 1.26, "hole_barrier_eV": 0.7, "interface_energy_J_per_m2": 1.17, "rough_electron_barriers_at_the_semiconductors_upper_and_lower_faces_from_the_field_in_its_middle_eV": [1.53, 0.98], "k_mesh": [4, 4, 1], "largest_force_eV_per_angstrom": 0.036, "relaxation_settled": true, "thickest_mixed_layer_angstrom": 2.5, "contact_atoms": 60, "contact_atoms_over_3.6_angstrom_from_the_semiconductors": 28, "structure_from_the_learned_potential": {"lattice_angstrom": [[8.647, 0.0, 0.0], [0.0, 8.647, 0.0], [-1.512, -2.95, 36.551]], "species": ["Ta", "Ta", "Pd", "Pd", "Pd", "Pd", "Pd", "Ta", "Pd", "Zn", "Ta", "Zn", "Zn", "Pd", "Pd", "Pd", "Pd", "Pd", "Pd", "Te", "Te", "Te", "Te", "Zn", "Zn", "Zn", "Zn", "Te", "Te", "Te", "Te", "Zn", "Zn", "Zn", "Zn", "Te", "Te", "Te", "Te", "Zn", "Zn", "Zn", "Zn", "Te", "Te", "Te", "Te", "Zn", "Zn", "Zn", "Zn", "Te", "Te", "Te", "Te", "Zn", "Zn", "Zn", "Zn", "Te", "Te", "Te", "Te", "Zn", "Zn", "Zn", "Zn", "Te", "Te", "Te", "Te", "Zn", "Zn", "Pd", "Zn", "Te", "Te", "Te", "Te", "Pd", "Pd", "Pd", "Pd", "Pd", "Pd", "Ta", "Zn", "Ta", "Pd", "Ta", "Ta", "Pd", "Pd", "Pd", "Pd", "Pd", "Ta", "Ta", "Ta", "Pd", "Pd", "Pd", "Pd", "Pd", "Pd", "Ta", "Ta", "Ta", "Pd", "Pd", "Pd", "Pd", "Pd", "Pd", "Ta", "Ta", "Ta", "Pd", "Pd", "Pd", "Pd", "Pd", "Pd"], "cartesian_positions_angstrom": [[2.302, 8.368, -14.083], [2.281, 5.462, -14.058], [5.112, 8.36, -14.081], [8.056, 2.596, -14.025], [8.063, 8.337, -14.035], [5.116, 2.609, -14.02], [5.112, 5.52, -13.987], [2.266, 2.603, -13.972], [8.007, 5.522, -13.957], [6.548, 1.119, -12.506], [6.57, 4.007, -12.399], [6.462, 7.003, -12.37], [0.784, 6.882, -12.199], [0.873, 1.142, -12.161], [3.492, 6.912, -12.134], [0.78, 4.111, -12.124], [3.668, 1.148, -12.155], [3.69, 4.05, -12.119], [7.628, 2.456, -10.598], [2.196, 8.438, -10.14], [6.532, 8.615, -10.008], [2.169, 3.898, -9.887], [6.394, 4.75, -9.769], [4.331, 0.04, -8.504], [0.063, 8.626, -8.464], [0.033, 4.332, -8.409], [4.222, 4.378, -8.315], [4.304, 6.566, -6.875], [4.333, 2.156, -6.901], [0.019, 6.495, -6.887], [-0.003, 2.138, -6.905], [6.486, 2.162, -5.35], [6.486, 6.486, -5.35], [2.162, 2.162, -5.35], [2.162, 6.486, -5.35], [6.486, 4.324, -3.822], [6.486, 8.647, -3.822], [2.162, 4.324, -3.822], [2.162, 8.647, -3.822], [0.0, 0.0, -2.293], [0.0, 4.324, -2.293], [4.324, 0.0, -2.293], [4.324, 4.324, -2.293], [0.0, 2.162, -0.764], [0.0, 6.486, -0.764], [4.324, 2.162, -0.764], [4.324, 6.486, -0.764], [2.162, 6.486, 0.764], [2.162, 2.162, 0.764], [6.486, 6.486, 0.764], [6.486, 2.162, 0.764], [2.162, 8.647, 2.293], [2.162, 4.324, 2.293], [6.486, 8.647, 2.293], [6.486, 4.324, 2.293], [4.324, 4.324, 3.822], [4.324, 0.0, 3.822], [8.647, 4.324, 3.822], [8.647, 0.0, 3.822], [4.324, 6.486, 5.35], [4.324, 2.162, 5.35], [8.647, 6.486, 5.35], [8.647, 2.162, 5.35], [6.485, 2.282, 6.887], [6.482, 6.429, 6.896], [2.152, 2.125, 6.895], [2.162, 6.468, 6.883], [2.502, 4.302, 8.317], [6.511, 0.041, 8.382], [6.318, 4.352, 8.508], [1.998, 8.6, 8.514], [0.107, 4.217, 9.049], [4.262, 0.1, 9.721], [0.789, 8.339, 10.984], [6.942, 8.501, 11.005], [0.525, 2.324, 11.257], [4.236, 2.604, 11.293], [0.663, 5.713, 11.345], [4.638, 7.166, 11.889], [2.162, 3.982, 12.965], [7.929, 4.014, 13.047], [7.833, 1.069, 13.079], [7.861, 6.945, 13.093], [2.175, 1.123, 13.096], [2.196, 6.918, 13.118], [5.122, 0.925, 13.258], [5.153, 4.069, 13.395], [0.741, 5.426, 14.929], [3.645, 2.54, 14.939], [0.743, 2.565, 14.931], [0.724, 8.313, 14.952], [6.512, 2.535, 14.975], [3.642, 8.306, 14.985], [3.619, 5.426, 14.979], [6.534, 5.457, 15.013], [6.516, 8.289, 15.071], [5.055, 6.852, 16.88], [5.056, 1.11, 16.858], [5.068, 3.985, 16.834], [2.151, 6.862, 16.853], [2.161, 1.108, 16.827], [2.157, 3.984, 16.838], [8.007, 6.85, 16.883], [7.99, 1.117, 16.852], [7.993, 3.985, 16.856], [0.749, 8.32, 18.742], [0.748, 2.528, 18.73], [0.749, 5.416, 18.741], [6.491, 8.312, 18.739], [6.492, 2.539, 18.734], [6.494, 5.422, 18.744], [3.65, 8.314, 18.742], [3.647, 2.54, 18.73], [3.646, 5.425, 18.741], [5.072, 1.108, 20.624], [5.077, 3.97, 20.616], [5.076, 6.864, 20.628], [2.178, 1.1, 20.642], [2.166, 3.973, 20.597], [2.155, 6.875, 20.615], [7.962, 1.101, 20.651], [7.984, 3.969, 20.622], [7.992, 6.863, 20.625]]}, "structure_relaxed_in_r2scan": {"lattice_angstrom": [[8.647, 0.0, 0.0], [0.0, 8.647, 0.0], [-1.523, -2.941, 36.53]], "species": ["Ta", "Ta", "Pd", "Pd", "Pd", "Pd", "Pd", "Ta", "Pd", "Zn", "Ta", "Zn", "Zn", "Pd", "Pd", "Pd", "Pd", "Pd", "Pd", "Te", "Te", "Te", "Te", "Zn", "Zn", "Zn", "Zn", "Te", "Te", "Te", "Te", "Zn", "Zn", "Zn", "Zn", "Te", "Te", "Te", "Te", "Zn", "Zn", "Zn", "Zn", "Te", "Te", "Te", "Te", "Zn", "Zn", "Zn", "Zn", "Te", "Te", "Te", "Te", "Zn", "Zn", "Zn", "Zn", "Te", "Te", "Te", "Te", "Zn", "Zn", "Zn", "Zn", "Te", "Te", "Te", "Te", "Zn", "Zn", "Pd", "Zn", "Te", "Te", "Te", "Te", "Pd", "Pd", "Pd", "Pd", "Pd", "Pd", "Ta", "Zn", "Ta", "Pd", "Ta", "Ta", "Pd", "Pd", "Pd", "Pd", "Pd", "Ta", "Ta", "Ta", "Pd", "Pd", "Pd", "Pd", "Pd", "Pd", "Ta", "Ta", "Ta", "Pd", "Pd", "Pd", "Pd", "Pd", "Pd", "Ta", "Ta", "Ta", "Pd", "Pd", "Pd", "Pd", "Pd", "Pd"], "cartesian_positions_angstrom": [[2.319, 8.38, -14.05], [2.305, 5.451, -14.003], [5.112, 8.374, -14.026], [8.07, 2.621, -14.016], [8.101, 8.336, -14.0], [5.15, 2.617, -13.997], [5.126, 5.546, -13.951], [2.296, 2.611, -13.916], [8.034, 5.535, -13.921], [6.609, 1.143, -12.497], [6.584, 4.026, -12.394], [6.49, 7.026, -12.345], [0.745, 6.857, -12.136], [0.885, 1.173, -12.135], [3.515, 6.903, -12.097], [0.815, 4.106, -12.092], [3.675, 1.169, -12.102], [3.714, 4.056, -12.08], [7.663, 2.506, -10.543], [2.201, 8.37, -10.199], [6.509, 8.67, -9.998], [2.185, 3.582, -9.87], [6.344, 4.787, -9.779], [4.308, 0.062, -8.49], [0.045, 8.635, -8.47], [0.05, 4.318, -8.49], [4.156, 4.394, -8.333], [4.292, 6.573, -6.876], [4.326, 2.171, -6.885], [0.028, 6.474, -6.916], [-0.002, 2.142, -6.904], [6.486, 2.162, -5.35], [6.486, 6.486, -5.35], [2.162, 2.162, -5.35], [2.162, 6.486, -5.35], [6.486, 4.324, -3.822], [6.486, 8.647, -3.822], [2.162, 4.324, -3.822], [2.162, 8.647, -3.822], [0.0, 0.0, -2.293], [0.0, 4.324, -2.293], [4.324, 0.0, -2.293], [4.324, 4.324, -2.293], [0.0, 2.162, -0.764], [0.0, 6.486, -0.764], [4.324, 2.162, -0.764], [4.324, 6.486, -0.764], [2.162, 6.486, 0.764], [2.162, 2.162, 0.764], [6.486, 6.486, 0.764], [6.486, 2.162, 0.764], [2.162, 8.647, 2.293], [2.162, 4.324, 2.293], [6.486, 8.647, 2.293], [6.486, 4.324, 2.293], [4.324, 4.324, 3.822], [4.324, 0.0, 3.822], [8.647, 4.324, 3.822], [8.647, 0.0, 3.822], [4.324, 6.486, 5.35], [4.324, 2.162, 5.35], [8.647, 6.486, 5.35], [8.647, 2.162, 5.35], [6.482, 2.297, 6.881], [6.492, 6.406, 6.892], [2.156, 2.154, 6.886], [2.151, 6.441, 6.871], [2.482, 4.303, 8.329], [6.513, 0.035, 8.376], [6.296, 4.345, 8.51], [1.887, 8.596, 8.453], [0.086, 4.252, 9.099], [4.193, -0.229, 9.477], [0.842, 8.34, 10.994], [6.987, 8.551, 11.02], [0.485, 2.314, 11.289], [4.184, 2.685, 11.457], [0.68, 5.711, 11.4], [4.633, 7.24, 11.79], [2.143, 3.978, 13.038], [7.944, 4.011, 13.108], [7.868, 1.056, 13.138], [7.844, 6.95, 13.12], [2.205, 1.135, 13.125], [2.225, 6.931, 13.178], [5.158, 0.911, 13.332], [5.182, 4.075, 13.472], [0.731, 5.454, 14.963], [3.665, 2.558, 14.993], [0.769, 2.58, 14.977], [0.733, 8.297, 14.98], [6.532, 2.538, 15.03], [3.682, 8.294, 15.036], [3.636, 5.447, 15.016], [6.554, 5.482, 15.046], [6.517, 8.265, 15.114], [5.067, 6.843, 16.909], [5.071, 1.119, 16.908], [5.078, 4.007, 16.846], [2.16, 6.878, 16.881], [2.181, 1.118, 16.86], [2.163, 4.004, 16.866], [8.023, 6.86, 16.931], [8.005, 1.118, 16.895], [8.003, 3.993, 16.889], [0.772, 8.325, 18.772], [0.77, 2.544, 18.736], [0.767, 5.432, 18.773], [6.494, 8.318, 18.77], [6.488, 2.554, 18.751], [6.49, 5.426, 18.788], [3.67, 8.316, 18.772], [3.666, 2.556, 18.743], [3.663, 5.435, 18.776], [5.088, 1.134, 20.632], [5.075, 3.998, 20.667], [5.085, 6.864, 20.669], [2.186, 1.114, 20.647], [2.172, 3.979, 20.626], [2.172, 6.888, 20.642], [7.987, 1.122, 20.653], [8.002, 3.975, 20.636], [8.002, 6.868, 20.644]]}}, {"contact_face": "(103)", "contact_strains_percent": [6.4, 1.2], "area_angstrom2": 74.8, "formula": "Pd43Ta16Te32Zn32", "electron_barrier_eV": 1.4, "hole_barrier_eV": 0.56, "interface_energy_J_per_m2": 0.97, "rough_electron_barriers_at_the_semiconductors_upper_and_lower_faces_from_the_field_in_its_middle_eV": [1.62, 1.19], "k_mesh": [4, 4, 1], "largest_force_eV_per_angstrom": 0.091, "relaxation_settled": true, "thickest_mixed_layer_angstrom": 2.0, "contact_atoms": 59, "contact_atoms_over_3.6_angstrom_from_the_semiconductors": 27, "structure_from_the_learned_potential": {"lattice_angstrom": [[8.647, 0.0, 0.0], [0.0, 8.647, 0.0], [2.944, -2.81, 36.741]], "species": ["Ta", "Pd", "Pd", "Pd", "Pd", "Pd", "Pd", "Ta", "Ta", "Zn", "Zn", "Zn", "Zn", "Pd", "Pd", "Pd", "Pd", "Pd", "Pd", "Pd", "Te", "Te", "Te", "Te", "Zn", "Zn", "Zn", "Zn", "Te", "Te", "Te", "Te", "Zn", "Zn", "Zn", "Zn", "Te", "Te", "Te", "Te", "Zn", "Zn", "Zn", "Zn", "Te", "Te", "Te", "Te", "Zn", "Zn", "Zn", "Zn", "Te", "Te", "Te", "Te", "Zn", "Zn", "Zn", "Zn", "Te", "Te", "Te", "Te", "Zn", "Zn", "Zn", "Zn", "Te", "Te", "Te", "Te", "Zn", "Zn", "Zn", "Te", "Te", "Te", "Ta", "Te", "Pd", "Pd", "Pd", "Pd", "Pd", "Pd", "Zn", "Ta", "Pd", "Pd", "Ta", "Pd", "Pd", "Ta", "Pd", "Pd", "Pd", "Pd", "Pd", "Ta", "Ta", "Ta", "Pd", "Pd", "Pd", "Pd", "Pd", "Pd", "Ta", "Ta", "Ta", "Pd", "Pd", "Pd", "Pd", "Pd", "Pd", "Ta", "Ta", "Ta", "Pd", "Pd", "Pd"], "cartesian_positions_angstrom": [[7.83, 0.96, -14.13], [4.974, 6.762, -14.088], [7.952, 6.832, -14.087], [2.091, 1.042, -14.067], [5.081, 1.038, -14.034], [7.92, 3.782, -14.028], [2.168, 3.929, -13.995], [5.079, 3.916, -13.993], [2.177, 6.855, -13.988], [6.38, 8.016, -12.337], [0.532, 5.351, -12.362], [3.659, 2.312, -12.294], [0.642, 2.425, -12.291], [6.512, 5.347, -12.261], [3.569, 8.256, -12.161], [3.617, 5.364, -12.153], [0.602, 8.306, -12.165], [6.57, 2.329, -12.022], [2.106, 1.634, -10.45], [5.157, 6.827, -10.342], [2.085, 4.194, -10.079], [6.574, 0.441, -9.911], [6.402, 4.264, -9.914], [2.2, 7.752, -9.907], [4.306, 0.017, -8.479], [0.089, 0.06, -8.446], [4.229, 4.328, -8.41], [8.589, 4.391, -8.416], [4.332, 6.487, -6.872], [4.296, 2.144, -6.905], [-0.01, 6.538, -6.89], [0.03, 2.209, -6.897], [6.486, 2.162, -5.35], [6.486, 6.486, -5.35], [2.162, 2.162, -5.35], [2.162, 6.486, -5.35], [6.486, 4.324, -3.822], [6.486, 8.647, -3.822], [2.162, 4.324, -3.822], [2.162, 8.647, -3.822], [0.0, 0.0, -2.293], [0.0, 4.324, -2.293], [4.324, 0.0, -2.293], [4.324, 4.324, -2.293], [0.0, 2.162, -0.764], [0.0, 6.486, -0.764], [4.324, 2.162, -0.764], [4.324, 6.486, -0.764], [2.162, 6.486, 0.764], [2.162, 2.162, 0.764], [6.486, 6.486, 0.764], [6.486, 2.162, 0.764], [2.162, 8.647, 2.293], [2.162, 4.324, 2.293], [6.486, 8.647, 2.293], [6.486, 4.324, 2.293], [4.324, 4.324, 3.822], [4.324, 0.0, 3.822], [8.647, 4.324, 3.822], [8.647, 0.0, 3.822], [4.324, 6.486, 5.35], [4.324, 2.162, 5.35], [8.647, 6.486, 5.35], [8.647, 2.162, 5.35], [6.478, 2.091, 6.841], [6.5, 6.521, 6.837], [2.181, 2.205, 6.957], [2.159, 6.508, 6.924], [6.209, 8.62, 8.344], [2.358, 8.661, 8.464], [1.954, 4.384, 8.53], [6.56, 4.281, 8.446], [8.599, 8.395, 9.099], [4.256, 5.007, 9.346], [7.147, 4.083, 11.037], [4.807, 6.97, 11.278], [8.532, 6.523, 11.309], [8.192, 1.461, 11.334], [6.759, 8.285, 13.026], [3.814, 2.668, 13.052], [6.602, 2.634, 13.103], [6.634, 5.498, 13.113], [0.897, 8.435, 13.192], [3.72, 5.533, 13.21], [3.73, 8.43, 13.21], [0.858, 2.739, 13.231], [1.102, 5.577, 13.412], [2.301, 1.22, 15.03], [7.993, 6.918, 15.036], [5.226, 1.108, 15.033], [8.014, 4.054, 15.044], [8.052, 1.147, 15.064], [5.212, 4.048, 15.06], [5.122, 6.92, 15.056], [2.275, 4.06, 15.103], [2.273, 7.025, 15.139], [3.696, 8.39, 16.978], [6.574, 5.449, 16.959], [0.809, 2.581, 16.957], [6.575, 2.546, 16.973], [0.778, 8.346, 16.991], [3.701, 5.481, 16.981], [0.802, 5.466, 16.972], [3.722, 2.592, 16.974], [6.572, 8.339, 16.973], [2.238, 6.892, 18.873], [5.127, 4.01, 18.882], [7.999, 1.127, 18.88], [5.135, 1.138, 18.89], [7.991, 6.887, 18.876], [2.244, 3.988, 18.891], [8.003, 3.997, 18.882], [2.249, 1.14, 18.887], [5.133, 6.914, 18.882], [0.763, 5.419, 20.762], [3.683, 2.549, 20.819], [6.558, 8.334, 20.817], [3.688, 8.34, 20.779], [6.554, 5.47, 20.778], [0.807, 2.546, 20.793], [6.546, 2.55, 20.811], [0.779, 8.328, 20.778], [3.688, 5.442, 20.774]]}, "structure_relaxed_in_r2scan": {"lattice_angstrom": [[8.647, 0.0, 0.0], [0.0, 8.647, 0.0], [2.945, -2.816, 36.738]], "species": ["Ta", "Pd", "Pd", "Pd", "Pd", "Pd", "Pd", "Ta", "Ta", "Zn", "Zn", "Zn", "Zn", "Pd", "Pd", "Pd", "Pd", "Pd", "Pd", "Pd", "Te", "Te", "Te", "Te", "Zn", "Zn", "Zn", "Zn", "Te", "Te", "Te", "Te", "Zn", "Zn", "Zn", "Zn", "Te", "Te", "Te", "Te", "Zn", "Zn", "Zn", "Zn", "Te", "Te", "Te", "Te", "Zn", "Zn", "Zn", "Zn", "Te", "Te", "Te", "Te", "Zn", "Zn", "Zn", "Zn", "Te", "Te", "Te", "Te", "Zn", "Zn", "Zn", "Zn", "Te", "Te", "Te", "Te", "Zn", "Zn", "Zn", "Te", "Te", "Te", "Ta", "Te", "Pd", "Pd", "Pd", "Pd", "Pd", "Pd", "Zn", "Ta", "Pd", "Pd", "Ta", "Pd", "Pd", "Ta", "Pd", "Pd", "Pd", "Pd", "Pd", "Ta", "Ta", "Ta", "Pd", "Pd", "Pd", "Pd", "Pd", "Pd", "Ta", "Ta", "Ta", "Pd", "Pd", "Pd", "Pd", "Pd", "Pd", "Ta", "Ta", "Ta", "Pd", "Pd", "Pd"], "cartesian_positions_angstrom": [[7.807, 0.944, -14.114], [4.943, 6.758, -14.081], [7.941, 6.847, -14.076], [2.057, 1.052, -14.052], [5.083, 1.055, -14.052], [7.927, 3.783, -14.032], [2.17, 3.946, -13.982], [5.048, 3.937, -14.009], [2.158, 6.833, -13.994], [6.341, 8.003, -12.322], [0.513, 5.338, -12.332], [3.615, 2.298, -12.309], [0.662, 2.45, -12.281], [6.465, 5.344, -12.28], [3.566, 8.253, -12.204], [3.595, 5.387, -12.099], [0.607, 8.308, -12.144], [6.603, 2.345, -12.051], [2.08, 1.557, -10.449], [5.16, 6.88, -10.311], [2.065, 4.113, -10.057], [6.653, 0.483, -9.943], [6.385, 4.341, -9.898], [2.266, 7.674, -9.926], [4.36, 0.002, -8.488], [0.173, 0.099, -8.483], [4.214, 4.325, -8.411], [8.575, 4.412, -8.405], [4.33, 6.477, -6.865], [4.301, 2.127, -6.908], [-0.0, 6.567, -6.898], [0.022, 2.219, -6.89], [6.486, 2.162, -5.35], [6.486, 6.486, -5.35], [2.162, 2.162, -5.35], [2.162, 6.486, -5.35], [6.486, 4.324, -3.822], [6.486, 8.647, -3.822], [2.162, 4.324, -3.822], [2.162, 8.647, -3.822], [0.0, 0.0, -2.293], [0.0, 4.324, -2.293], [4.324, 0.0, -2.293], [4.324, 4.324, -2.293], [0.0, 2.162, -0.764], [0.0, 6.486, -0.764], [4.324, 2.162, -0.764], [4.324, 6.486, -0.764], [2.162, 6.486, 0.764], [2.162, 2.162, 0.764], [6.486, 6.486, 0.764], [6.486, 2.162, 0.764], [2.162, 8.647, 2.293], [2.162, 4.324, 2.293], [6.486, 8.647, 2.293], [6.486, 4.324, 2.293], [4.324, 4.324, 3.822], [4.324, 0.0, 3.822], [8.647, 4.324, 3.822], [8.647, 0.0, 3.822], [4.324, 6.486, 5.35], [4.324, 2.162, 5.35], [8.647, 6.486, 5.35], [8.647, 2.162, 5.35], [6.481, 2.084, 6.831], [6.496, 6.523, 6.836], [2.181, 2.202, 6.957], [2.161, 6.5, 6.93], [6.208, 8.625, 8.338], [2.378, 8.659, 8.462], [1.954, 4.37, 8.535], [6.557, 4.267, 8.45], [8.609, 8.389, 9.058], [4.259, 4.981, 9.368], [7.168, 4.061, 11.044], [4.821, 6.981, 11.275], [8.521, 6.473, 11.296], [8.132, 1.41, 11.343], [6.769, 8.226, 13.073], [3.836, 2.645, 13.139], [6.631, 2.637, 13.142], [6.612, 5.473, 13.149], [0.878, 8.447, 13.199], [3.737, 5.551, 13.22], [3.72, 8.433, 13.174], [0.818, 2.756, 13.179], [1.102, 5.629, 13.417], [2.247, 1.233, 15.058], [8.009, 6.909, 15.069], [5.204, 1.121, 15.054], [8.026, 4.046, 15.072], [8.053, 1.134, 15.074], [5.204, 4.048, 15.083], [5.131, 6.948, 15.033], [2.265, 4.072, 15.086], [2.285, 7.06, 15.129], [3.705, 8.41, 16.983], [6.582, 5.463, 16.962], [0.809, 2.58, 16.97], [6.58, 2.56, 16.985], [0.799, 8.326, 17.011], [3.702, 5.533, 16.985], [0.826, 5.461, 16.971], [3.693, 2.622, 16.965], [6.58, 8.346, 16.966], [2.254, 6.901, 18.883], [5.124, 4.034, 18.873], [8.013, 1.128, 18.888], [5.131, 1.168, 18.869], [7.988, 6.893, 18.88], [2.256, 3.984, 18.907], [7.995, 3.991, 18.89], [2.24, 1.127, 18.899], [5.117, 6.925, 18.889], [0.761, 5.418, 20.778], [3.672, 2.552, 20.828], [6.546, 8.338, 20.83], [3.702, 8.366, 20.784], [6.538, 5.474, 20.774], [0.797, 2.544, 20.792], [6.516, 2.557, 20.802], [0.786, 8.318, 20.791], [3.674, 5.445, 20.784]]}}], "notes_on_the_results": {"notes": ["in 2 of its 4 cells the two crystals have mixed, so the interface isn't abrupt: the barrier there is that of the mixed layer found, and not of the contact's own crystal and face, and the interface energy includes the heat of that reaction, as far as this thin cell and short search let it go", "the search could add or remove atoms at the chemical potentials given, as if from a reservoir, and the interface energy includes what that gained; had the two crystals been their only source, with pure elements left over, the same cells would give 1.46 J/m², or less if those elements reacted in turn", "the calculated gap is 0.2 to 0.4 eV narrower than the measured one"]}, "run_times": ["structure search with the learned potential PET-MAD, 6 runs (60 to 209 atoms): 417 to 1,064 s each on 16 vCPUs (AMD EPYC).", "r²SCAN relaxation in our DFT code, 3 runs (97 to 123 atoms): 88 to 197 s each on 16 vCPUs (AMD EPYC).", "r²SCAN single point in our DFT code (97 atoms): 834 s on 16 vCPUs (AMD EPYC).", "r²SCAN relaxation in our DFT code (209 atoms): 468 s on 60 vCPUs (AMD EPYC).", "r²SCAN single point in our DFT code (209 atoms): 265 s on 60 vCPUs (Intel Xeon).", "r²SCAN single point in our DFT code, 2 runs (123 atoms): 280 to 282 s each on 16 vCPUs (AMD EPYC)."]}